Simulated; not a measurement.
{"material": "A free film of tetragonal (P4₂/nmc) Hf0.5Zr0.5O2 with (100) faces, 8 layers of cations thick, at its crystal's own lattice, with 3 × (HCl taken up) on each face of the cell", "series": ["A free film of tetragonal (P4₂/nmc) Hf0.5Zr0.5O2 with (100) faces, 8 layers of cations thick, at its crystal's own lattice, with both faces ended alike. What changes is the ending.", "A free film of a compound in the phase tetragonal (P4₂/nmc) with (100) faces, 8 layers of cations thick, at its crystal's own lattice, with 3 × (HCl taken up) on each face of the cell. What changes is the compound.", "A free film of Hf0.5Zr0.5O2 with faces that come from the fluorite cube's {110}, 8 layers of cations thick, at its crystal's own lattice, with 3 × (HCl taken up) on each face of the cell. What changes is the phase and its face.", "A free film of tetragonal (P4₂/nmc) Hf0.5Zr0.5O2 with (100) faces, 8 layers of cations thick, at its crystal's own lattice, with n × (HCl taken up) on each face of the cell. What changes is the number n."], "method": "Plane-wave PAW DFT in VASP 6.6.1, with static nuclei and a 600 eV cutoff, on a neutral periodic film of Hf8Zr8O32Cl6H6 with 14 Å of vacuum and a dipole correction. It was cut from the crystal's r²SCAN+rVV10 structure (indexed on a cell of 3.580, 3.580 and 5.181 Å at 90.0°, 90.0° and 90.0°), with a face of 5.181 × 7.160 Å at 90.0°. Hf and Zr fill alternate planes, which cross the film. Energies are on a 2×1 k-mesh that is shifted off Γ. Levels are on a 2×2 one with Γ, which can miss a band's edge, and so are HSE06's energies, as differences from r²SCAN+rVV10's. One-shot HSE06 is HSE06's energy and levels on r²SCAN+rVV10's orbitals, without self-consistency. There is no vibrational energy, substrate or electrode. The learned potential PET-MAD, with an electrostatic term of ours, relaxed 690 arrangements of a face on 1 cut of the crystal, with the inside held, and then 48 whole films. It also relaxed 2 starts made from the forms that like films take at another thickness or strain, in a smaller cell or in a like compound, or from its own with Hf and Zr exchanged. With steps from PET-MAD, r²SCAN+rVV10 relaxed 3 structures, and this is the lowest that keeps the phase. The others ended +0.08 and +0.10 eV from it. No larger cell was searched, and no other phase unless this film or a like one fell into it. Every atom was free, with no symmetry. The other functionals' values are single points on that structure and on its crystal's. By our own marks, a film keeps its phase if at most a twentieth of its middle layers' bonds break, as few are new, and as vectors they lie within 0.3 Å of the crystal's on average, and keep 40% of the differences between their lengths. A bond that moves by over 1.2 Å counts as broken.", "known_errors": ["We have no measured energy for this sort of ending.", "The crystals' ionisation energies in HSE06, one-shot or self-consistent, against 9 from photoemission on oxides and GaN: 7% off on average (our mark is 10%), and 3 are too large in size; the changes between them are 71% off (mark 50%), and 24 of 27 go the right way. This missed our marks.", "A search with twice the effort, from another seed, found a lower form, by over 0.02 J/m², in 3 of 34 films with an ending or moved ions that keep their phase. The largest gain was 0.09 J/m², or 8% of their mean surface energy.", "The records give the forms so found, but a film with no such start may have missed as much.", "With hydrogen on the faces, the levels depend on which of several nearly tied arrangements is lowest. In 33 of our first 94 watered films with several forms, those within 0.1 eV of each other differed by over 0.5 eV in the vacuum's step, and by up to 1.9 eV, or 30% of an ionisation energy.", "In PBEsol, Quantum ESPRESSO's energies for each area differ from VASP's by 1.1% on average, in 82 of our bare films.", "On average over the 306 of our bare Hf0.5Zr0.5O2 films that had both, one-shot HSE06 differs from self-consistent HSE06 by 0.2% in the energy for each area, +0.05 eV (+0.6%) in the ionisation energy and +0.13 eV (+2.4%) in the gap."], "doubts": ["Some of these results are doubtful; see the notes after them."], "thickness_at_the_crystal's_density_nm": 1.43, "r²SCAN+rVV10_phase": "Of the 96 bonds that its middle has as cut, it has broken 2, and it has made 0 new. As vectors they lie 0.17 Å from the crystal's, and have 90% of the differences between their lengths. The coordination there is 6.8. So it keeps its phase.", "energies": {"about": "The film's energy over that of its crystal and the gases, for the area of its two faces, so it's their mean. The cell takes up 6 HCl, as free molecules at 0 K.", "surface_energy_J_per_m2": {"r²SCAN+rVV10": -0.342, "r²SCAN": -0.338, "PBEsol": -0.453, "LDA": -0.69, "one-shot HSE06": -0.278}, "the_compound's_usual_phase": "monoclinic (P2₁/c)", "the_film's_energy_over_that_phase's_crystal_and_the_gases_meV_per_cation": {"r²SCAN+rVV10": -4.6, "r²SCAN": 15.9, "PBEsol": -24.4, "LDA": -115.3, "one-shot HSE06": 45.0}, "its_own_crystal's_part_of_that_meV_per_cation": {"r²SCAN+rVV10": 94.5, "r²SCAN": 113.7, "PBEsol": 106.7, "LDA": 84.5, "one-shot HSE06": 125.5}, "coverage": "8.09 × (HCl taken up) per nm²", "energy_of_the_change_from_the_bare_film_eV": {"for": "each (HCl taken up)", "r²SCAN+rVV10": -1.732, "r²SCAN": -1.531, "PBEsol": -1.546, "LDA": -1.946, "one-shot HSE06": -1.406, "methods_agree_on_the_sign": "yes"}}, "r²SCAN+rVV10_stress": {"about": "The film's stress beyond its crystal's, as the mean of its two faces. It's positive where a face would shrink, and x is along the cell's first axis.", "surface_stress_N_per_m": {"xx": -2.04, "yy": 1.04, "xy": -0.04}}, "levels_eV": {"the_top's_vacuum_over_the_bottom's": {"r²SCAN+rVV10": 0.0, "r²SCAN": 0.0, "PBEsol": 0.0, "LDA": 0.0}, "about_the_edges": "Against the vacuum beside each face. The film's own edges are its last filled and first empty levels, wherever in the film they lie. The crystal's edges are those of the bulk, placed by the mean potential at the middle layers' cations, so they leave out surface states and confinement.", "the_film's_own_edges": {"r²SCAN+rVV10": {"top": {"ionisation_energy": 7.84, "electron_affinity": 3.76}, "bottom": {"ionisation_energy": 7.85, "electron_affinity": 3.76}, "gap": 4.09}, "one-shot HSE06": {"top": {"ionisation_energy": 8.49, "electron_affinity": 3.27}, "bottom": {"ionisation_energy": 8.49, "electron_affinity": 3.28}, "gap": 5.21}}, "the_crystal's_edges": {"r²SCAN+rVV10": {"top": {"ionisation_energy": 8.49, "electron_affinity": 3.68}, "bottom": {"ionisation_energy": 8.5, "electron_affinity": 3.69}, "gap": 4.81}, "one-shot HSE06": {"top": {"ionisation_energy": 9.2, "electron_affinity": 3.18}, "bottom": {"ionisation_energy": 9.2, "electron_affinity": 3.18}, "gap": 6.01}}, "change_in_the_crystal's_ionisation_energy_from_the_bare_film_as_the_faces'_mean": {"r²SCAN+rVV10": 1.27, "one-shot HSE06": 1.27, "methods_agree_on_the_sign": "yes"}}, "r²SCAN+rVV10_structure": {"about": "Coordinations are Hoppe's effective ones, with their weighted bond lengths. An anion's charge is Bader's, with its hydrogens'. A face's anions are those down to 1.2 Å under its outer layer of cations.", "space_group_within_0.05_A": "P-1", "its_cut_leaves_two_like_faces": true, "the_crystal": {"coordination": 6.7, "bond_A": 2.15, "bader_charge_e": 2.68, "anions": ["8 O on 4 cations at 2.22 Å, -1.34 e"]}, "layers_of_cations_from_the_top": {"coordination": [6.4, 7.1, 6.8, 6.8, 6.8, 6.8, 7.1, 6.4], "bond_A": [2.202, 2.177, 2.157, 2.155, 2.155, 2.157, 2.177, 2.202], "bader_charge_e": [2.59, 2.66, 2.68, 2.68, 2.68, 2.68, 2.66, 2.59]}, "spacings_between_them_A": [1.587, 1.915, 1.754, 1.814, 1.753, 1.915, 1.587], "their_changes_from_the_crystal's_percent": [-11.4, 7.0, -2.0, 1.3, -2.0, 7.0, -11.4], "each_face's_anions_and_any_foreign_ones_inside": {"top": ["2 Cl on 1 cation at 2.47 Å, -0.66 e", "1 Cl on 3 cations at 2.79 Å, -0.71 e", "3 O on 3 cations at 2.09 Å, -1.30 e", "1 OH3 on 0 cations, +0.74 e"], "bottom": ["2 Cl on 1 cation at 2.47 Å, -0.66 e", "1 Cl on 3 cations at 2.79 Å, -0.71 e", "3 O on 3 cations at 2.09 Å, -1.30 e", "1 OH3 on 0 cations, +0.74 e"]}, "cell_A": [[5.181, 0.0, 0.0], [0.0, 7.16, 0.0], [0.0, 0.0, 31.4]], "fractional_positions": {"H": "0.4517 0.3964 0.7776; 0.4502 0.6142 0.7772; 0.6687 0.5052 0.7488; 0.8286 0.2487 0.2512; 0.0471 0.1396 0.2228; 0.0457 0.3575 0.2224", "O": "0.5751 0.5058 0.7776; 0.8001 0.5044 0.7035; 0.2903 0.5046 0.7002; 0.1944 0.0017 0.6863; 0.8055 0.7633 0.6453; 0.8072 0.2432 0.6447; 0.3158 0.2737 0.6402; 0.3126 0.7315 0.6397; 0.2058 0.0054 0.5894; 0.6942 0.5027 0.5884; 0.7061 0.0025 0.5840; 0.1790 0.4993 0.5773; 0.2963 0.7619 0.5300; 0.7956 0.2564 0.5288; 0.7924 0.7475 0.5283; 0.2942 0.2428 0.5274; 0.2035 0.5110 0.4726; 0.7052 0.0062 0.4718; 0.7021 0.4973 0.4712; 0.2013 0.9919 0.4700; 0.3183 0.2545 0.4227; 0.7914 0.7512 0.4160; 0.8032 0.2510 0.4116; 0.2917 0.7484 0.4106; 0.1848 0.0222 0.3603; 0.1815 0.4801 0.3598; 0.6902 0.5106 0.3553; 0.6919 0.9904 0.3547; 0.3029 0.7521 0.3137; 0.2072 0.2492 0.2998; 0.6974 0.2493 0.2965; 0.9223 0.2481 0.2224", "Cl": "0.1386 0.2423 0.7744; 0.1329 0.7640 0.7733; 0.6894 0.0023 0.7214; 0.8079 0.7512 0.2786; 0.3641 0.9895 0.2267; 0.3590 0.5113 0.2256", "Zr": "0.0655 0.2670 0.6965; 0.4957 0.0031 0.6407; 0.0034 0.7503 0.5848; 0.4947 0.5007 0.5302; 0.0027 0.2531 0.4698; 0.4940 0.0035 0.4152; 0.0018 0.7507 0.3593; 0.4320 0.4868 0.3036", "Hf": "0.0630 0.7377 0.6961; 0.5605 0.5030 0.6508; 0.9974 0.2524 0.5846; 0.5040 0.0038 0.5276; 0.9936 0.7500 0.4725; 0.5002 0.5014 0.4154; 0.9369 0.2508 0.3493; 0.4345 0.0161 0.3040"}}, "notes_on_the_results": {"doubts": ["The bare film that its change counts from is only metastable, 0.30 J/m² over one that has left the phase, in r²SCAN+rVV10.", "Some of its molecules are on no cation, and can turn at little cost, so its levels and the vacuum's step are those of just one of many nearly tied arrangements."]}, "run_times": ["a crystal's r²SCAN+rVV10 relaxation in VASP, with steps from PET-MAD, 6 runs (12 to 24 atoms): 246 to 776 s each on 16 vCPUs (AMD EPYC, Intel Xeon).", "a search of the faces with the learned potential PET-MAD, 5 runs (48 to 60 atoms): 225 to 663 s each on 16 vCPUs (AMD EPYC, Intel Xeon).", "a film's r²SCAN+rVV10 relaxation in VASP, with steps from PET-MAD, 9 runs (48 to 60 atoms): 420 to 2,118 s each on 16 vCPUs (AMD EPYC, Intel Xeon).", "relaxations with the learned potential PET-MAD, 4 runs (48 to 60 atoms): 30 to 115 s each on 8 vCPUs (AMD EPYC, Intel Xeon).", "a film's single points in VASP, in r²SCAN+rVV10, r²SCAN, PBEsol and the LDA, with Bader's charges by critic2, 2 runs (48 to 60 atoms): 648 to 1,108 s each on 16 vCPUs (AMD EPYC).", "a film's one-shot HSE06 single point in VASP, after one in r²SCAN+rVV10, 2 runs (48 to 60 atoms): 612 to 1,334 s each on 16 vCPUs (AMD EPYC).", "a crystal's single points in VASP, in r²SCAN+rVV10, r²SCAN, PBEsol and the LDA, with Bader's charges by critic2 (12 atoms): 167 s on 8 vCPUs (AMD EPYC).", "a crystal's one-shot HSE06 single point in VASP, after one in r²SCAN+rVV10, 3 runs (12 atoms): 121 to 210 s each on 8 vCPUs (AMD EPYC, Intel Xeon).", "a crystal's single points in VASP, in r²SCAN+rVV10, r²SCAN, PBEsol and the LDA, with Bader's charges by critic2, 2 runs (12 atoms): 173 to 322 s each on 16 vCPUs (AMD EPYC).", "a film's HSE06 single point in VASP, after one in r²SCAN+rVV10 (48 atoms): 4,348 s on 32 vCPUs (AMD EPYC).", "a crystal's HSE06 single point in VASP, after one in r²SCAN+rVV10 (12 atoms): 1,375 s on 32 vCPUs (AMD EPYC).", "a molecule's r²SCAN+rVV10 relaxation in VASP, and its single points in the other functionals (2 atoms): 239 s on 16 vCPUs (AMD EPYC)."]}